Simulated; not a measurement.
{"formula": "Zr6AlS2", "space_group": "Pnnm", "property": "electric field gradients and quadrupole couplings", "method": {"name": "r²SCAN", "program": "dft", "known_error": "In our tests on 74 crystals, 83 quadrupole couplings of various elements lay typically 10% from the measured ones, and within 25% four times in five, though small ones can be far off."}, "notes": ["The gradients are for atoms at rest. Vzz is the tensor's principal value of largest size. A coupling is the size of eQVzz/h, for the isotope's tabulated quadrupole moment Q (Stone, IAEA, INDC(NDS)-0833, 2021). A site's number counts its element's sites in the structure's order."], "caution": "Some of these results are doubtful; see the notes after them.", "structure": {"cell": {"a": 12.738, "b": 15.464, "c": 3.598}, "sites": [["Zr", "4g", 0.0251, 0.1091, 0], ["Zr", "4g", 0.0788, 0.5751, 0], ["Zr", "4g", 0.3148, 0.7154, 0], ["Zr", "4g", 0.3494, 0.4726, 0], ["Zr", "4g", 0.3787, 0.9161, 0], ["Zr", "4g", 0.4079, 0.2462, 0], ["Al", "4g", 0.2552, 0.0887, 0], ["S", "4g", 0.0585, 0.2894, 0], ["S", "4g", 0.186, 0.8488, 0]], "relaxed_in": "r²SCAN", "starting_structure": "a guess, made by putting other elements into another crystal's structure, and relaxing or resizing it with learned potentials"}, "values": {"sites": {"Zr1": {"Vzz_1e21_V_per_m2": -5.69, "asymmetry": 0.29, "isotope": "91Zr", "quadrupole_coupling_size_MHz": 24.2, "highest_NQR_line_MHz": 7.15}, "Zr2": {"Vzz_1e21_V_per_m2": 6.35, "asymmetry": 0.28, "isotope": "91Zr", "quadrupole_coupling_size_MHz": 27.0, "highest_NQR_line_MHz": 7.98}, "Zr3": {"Vzz_1e21_V_per_m2": -2.44, "asymmetry": 0.74, "isotope": "91Zr", "quadrupole_coupling_size_MHz": 10.4, "highest_NQR_line_MHz": 2.87}, "Zr4": {"Vzz_1e21_V_per_m2": 3.31, "asymmetry": 0.41, "isotope": "91Zr", "quadrupole_coupling_size_MHz": 14.1, "highest_NQR_line_MHz": 4.09}, "Zr5": {"Vzz_1e21_V_per_m2": -2.52, "asymmetry": 0.49, "isotope": "91Zr", "quadrupole_coupling_size_MHz": 10.7, "highest_NQR_line_MHz": 3.08}, "Zr6": {"Vzz_1e21_V_per_m2": -9.48, "asymmetry": 0.11, "isotope": "91Zr", "quadrupole_coupling_size_MHz": 40.3, "highest_NQR_line_MHz": 12.1}, "Al": {"Vzz_1e21_V_per_m2": 1.7, "asymmetry": 0.84, "Vzz_axis": "along c", "isotope": "27Al", "quadrupole_coupling_size_MHz": 6.03, "highest_NQR_line_MHz": 1.64}, "S1": {"Vzz_1e21_V_per_m2": 0.87, "asymmetry": 0.99, "isotope": "33S", "quadrupole_coupling_size_MHz": 1.46, "highest_NQR_line_MHz": 0.842}, "S2": {"Vzz_1e21_V_per_m2": 0.59, "asymmetry": 0.76, "isotope": "33S", "quadrupole_coupling_size_MHz": 0.996, "highest_NQR_line_MHz": 0.544}}}, "ground_state": {"method": "r²SCAN", "program": "dft", "energy_above_hull_meV_per_atom": 0, "magnetic_order": "none"}, "notes_on_the_results": {"notes": ["By Löwdin's projections, Al's p orbital along the axis of Vzz holds 0.78 electrons, and the two across it 0.92 each on average. These counts move charge from anions to cations, so they compare only between sites with like neighbours, and to about 0.03 electron. In our tests an imbalance of under 0.2 electron followed the gradient poorly.", "At Zr1, Zr2, Zr3, Zr4, Zr5, Zr6, S1 and S2, a coarser mesh of k-points may change the gradient by up to a quarter, or by 0.04 × 10²¹ V/m² where it is small.", "Where the asymmetry is near 1, Vzz's sign and axis say little."]}, "run_times": {"this_property": ["r²SCAN single point with electric field gradients, 2 runs (36 atoms): 35 s (72 k-points) and 52 s (144 k-points) on 16 vCPUs (Intel Xeon).", "r²SCAN single point (36 atoms, 132 k-points): 71 s on 16 vCPUs (Intel Xeon).", "Together these used 42 vCPU-minutes."]}}